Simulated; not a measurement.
{"step": "SiBrCl2* → SiCl2* + Br*", "face": "TiSi(210)", "about": "Part of a network of reactions for the thermal atomic layer deposition of TiSi on itself. The slab was cut from the crystal at rev-vdW-DF2's lattice (a = 6.520, b = 3.632, c = 4.994 Å), and is 8.2 Å thick, with its lowest 56% of atoms held and Si outermost. In rev-vdW-DF2 it had the lowest surface energy of 38 endings of 9 low-index faces that aren't polar, each in its smallest cell, at chemical potentials midway between those of the film's equilibria with its two neighbouring solids. In rev-vdW-DF2's tests of this slab with Cl, CO and an adatom, a finer k-mesh than the energies' moved an energy of adsorption by up to 0.005 eV (0.3%), a wider cell (where the site was the same) by 0.006 eV (0.4%), and more held layers by 0.03 eV (1.6%), where the percentages are of those energies' mean size.", "method": "Plane-wave PAW DFT in our DFT code. rev-vdW-DF2 made the structures and vibrations, from starts that learned potentials proposed, and r²SCAN+rVV10, optB88-vdW and RPBE are single points on those structures. optB88-vdW is close kin to rev-vdW-DF2, so their agreement shows little, and RPBE has no dispersion, so it binds large fragments too weakly. A star marks what is adsorbed. Each fragment is alone in its cell on a clean face, where a film that grows is crowded and rough. Energies are electronic, with no zero-point energy unless they say so. The slab is Ti32Si32, with its lowest 36 atoms held, in a cell of 0.97 nm² by 25 Å, with a dipole correction. Its k-mesh is 2×2 shifted for structures and 3×3 shifted for energies, which are extrapolated from a Gaussian smearing of 0.2 eV. Each energy had a search for lower electronic states. rev-vdW-DF2's also tested for a magnet, and the other methods have spin only where it found one. Wavenumbers are with the slab held still, so by the reduced mass the stretch of a bond to one of its atoms is too low, by up to about half where that atom is much the lighter. Reactants and products are each at their lowest found, and apart, from runs that aren't among those timed here. Atoms count as bonded within 1.22 times the sum of their covalent radii plus 0.1 Å, and hollows of different stacking aren't told apart.", "search": "The learned potential PET-MAD began 18 scans and 40 guesses with the bonds half made, and refined the lowest, which it also tried at 24 other places. Another learned potential climbed from 32 copies of the lowest tops. DFT tried 2 of the lowest paths, and a lower one may exist. Moves between sites and conformers are taken to be faster than the step. One calculator jumped between all these structures, which is the likely cause of any warning on its trajectory's energy.", "known_errors": ["Against 15 barriers of small molecules on Ru, Rh, Ir and NiAl, derived from measurements (three are those of functionals that match molecular beams, one of them RPBE), the mean absolute error was 0.41 eV (46% of the mean size) in rev-vdW-DF2, 0.50 (55%) in r²SCAN+rVV10, 0.35 (39%) in optB88-vdW and 0.16 (18%) in RPBE. On average rev-vdW-DF2 put the 7 from the gas 0.56 eV (77%) too low, the 5 splittings on the surface 0.29 eV (31%) too low and the 3 recombinations 0.28 eV (22%) too high. In rev-vdW-DF2, 29 differences between them of over 0.2 eV (0.87 on average) were 58% off, and 86% had the right sign. So rev-vdW-DF2 missed our pass mark (0.2 eV and 25%, with differences under 50% off and 85% right in sign). RPBE met it. Trends between faces are barely tested. No measured case had a halogen, a precursor or a large ligand, or was on Mo or a silicide.", "A random 162 steps were searched again on PET-MAD alone, about three times as hard and from another seed. In rev-vdW-DF2 its top was over 0.1 eV lower (about 14% of a typical barrier) in 24, and that much higher in 11. Only 10 of the lower ones were converged saddles that lead to the products, and those were at most 0.5 eV lower.", "As a test of the program alone, VASP made r²SCAN+rVV10 single points on the same structures for 1099 steps of smaller fragments without spin. Its barriers differed from our DFT code's by a mean 0.004 eV (0.6% of their mean size), and by at most 0.03."], "outcome": "The top is a saddle that was converged on DFT's forces, with a negative curvature along its mode. DFT relaxations from its two sides gave the structures before and after it. Those could stop at 0.05 eV/Å, so either may be a shelf and no true minimum.", "top_above_the_reactants_eV": {"rev-vdW-DF2": 0.07, "r²SCAN+rVV10": 0.1, "optB88-vdW": 0.06, "RPBE": 0.07, "range": "0.04 eV, of values near zero (0.04 eV without RPBE)"}, "reaction_energy_eV": {"rev-vdW-DF2": -0.12, "r²SCAN+rVV10": -0.05, "optB88-vdW": -0.12, "RPBE": -0.02, "range": "0.10 eV, of values near zero (0.07 eV without RPBE)", "signs": "too near zero to tell"}, "rates": {"about": "By transition-state theory, at kT/h over the highest in free energy of the top and the two sides, with no tunnelling, diffusion or count of equivalent paths. Where two fragments meet, a constant is per site, and is to be multiplied by both coverages. The adsorbate's atoms vibrate harmonically on a rigid slab, with imaginary modes and those under 50 cm⁻¹ raised to that, which understates the entropy of what is loosely bound.", "°C": [200, 300, 400], "forward": {"rev-vdW-DF2_zero_point_change_to_the_top_eV": -0.01, "rev-vdW-DF2_prefactor_over_the_top_at_300_°C_per_s": "3.9e+12", "log10_rate_constant_per_s": {"rev-vdW-DF2": [11.9, 12.0, 12.1], "r²SCAN+rVV10": [11.6, 11.8, 11.9], "optB88-vdW": [12.0, 12.1, 12.2], "RPBE": [11.9, 12.0, 12.1], "range": [0.4, 0.3, 0.3], "range_without_RPBE": [0.4, 0.3, 0.3]}}, "backward": {"rev-vdW-DF2_zero_point_change_to_the_top_eV": 0.0, "rev-vdW-DF2_prefactor_over_the_top_at_300_°C_per_s": "2.8e+12", "log10_rate_constant_per_s": {"rev-vdW-DF2": [10.4, 10.8, 11.0], "r²SCAN+rVV10": [10.8, 11.1, 11.3], "optB88-vdW": [10.5, 10.8, 11.1], "RPBE": [11.4, 11.6, 11.7], "range": [1.0, 0.8, 0.7], "range_without_RPBE": [0.4, 0.3, 0.3]}}}, "in_rev-vdW-DF2": {"apart": {"SiBrCl2*": "Si to 1 Ti; Cl to 1 Ti; Br to 1 Ti", "Br*": "Br to 1 Ti", "SiCl2*": "Cl to 1 Ti (×2); Si to 1 Si and 3 Ti"}, "along_the_path": {"before": {"eV_against_the_top_on_the_structures_mesh": -0.07, "parting_Si2–Br4_Å": 2.48, "bonded": "Si to 1 Ti; Cl to 1 Ti; Br to 1 Ti"}, "top": {"eV_against_the_top_on_the_structures_mesh": 0.0, "parting_Si2–Br4_Å": 3.01, "bonded": "Si to 1 Si and 2 Ti; Cl to 1 Ti; Br to 1 Ti"}, "after": {"eV_against_the_top_on_the_structures_mesh": -0.09, "parting_Si2–Br4_Å": 4.04, "bonded": "Si to 1 Si and 2 Ti; Cl to 1 Ti; Br to 1 Ti"}}, "at_the_top": {"bonds_to_the_slab_Å": {"Si2–Ti(s)": [2.44, 3.13], "Si2–Si(s)": [2.89], "Cl3–Ti(s)": [2.55], "Br4–Ti(s)": [2.52]}, "own_bonds_Å": {"Cl1–Si2": 2.08, "Si2–Cl3": 2.22}, "bader_charge_e": -0.86, "bader_charges_e": {"Cl1": -0.72, "Si2": 1.11, "Cl3": -0.71, "Br4": -0.54}, "work_function_eV": {"clean": 4.59, "with_it": 5.15}, "d_band_centre_of_the_bonded_atoms_when_clean_eV": 1.03, "largest_move_of_a_slab_atom_Å": 0.27, "wavenumbers_cm-1": "74i 39 54 59 89 120 128 167 179 208 360 508", "structure_Å": "Cl1 0.00 0.00 3.26; Si2 -1.00 -0.62 1.54; Cl3 -3.09 -0.23 2.19; Br4 -1.27 -3.51 2.32; Ti(s) -0.45 -0.79 -0.83; Ti(s) -3.33 0.47 -0.25; Si(s) -1.14 1.82 -0.02; Ti(s) -1.07 -3.92 -0.16"}}, "run_times": ["a search for a fragment's poses with the learned potential PET-MAD (68 atoms): 185 s on 16 vCPUs (AMD EPYC).", "a search for a step's saddles with the learned potential PET-MAD (68 atoms): 257 s on 16 vCPUs (Intel Xeon).", "rev-vdW-DF2 search for a saddle and its ends in our DFT code, with the learned potential PET-MAD choosing the steps (68 atoms): 608 s on 16 vCPUs (Intel Xeon).", "rev-vdW-DF2 relaxation of a slab in our DFT code (64 atoms): 52 s on 16 vCPUs (Intel Xeon).", "rev-vdW-DF2 single point on a slab in our DFT code, with a search for lower electronic states, 3 runs (64 to 68 atoms): 60 to 354 s each on 16 vCPUs (AMD EPYC, Intel Xeon).", "r²SCAN+rVV10 single point on a slab in our DFT code, with a search for lower electronic states, 2 runs (64 to 68 atoms): 133 to 346 s each on 16 vCPUs (AMD EPYC, Intel Xeon).", "optB88-vdW single point on a slab in our DFT code, with a search for lower electronic states, 2 runs (64 to 68 atoms): 72 to 92 s each on 16 vCPUs (Intel Xeon).", "RPBE single point on a slab in our DFT code, with a search for lower electronic states, 2 runs (64 to 68 atoms): 32 s each on 16 vCPUs (AMD EPYC, Intel Xeon).", "searches for saddles and their ends with a learned potential, and not DFT (68 atoms): 17 s on one shared H100.", "rev-vdW-DF2 force constants of an adsorbate by finite differences in our DFT code (68 atoms): 547 s on 16 vCPUs (Intel Xeon)."]}